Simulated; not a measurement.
{"formula": "CuGaSeS", "space_group": "I2_12_12_1", "property": "electric field gradients and quadrupole couplings", "method": {"name": "r²SCAN", "program": "dft", "known_error": "In our tests on 74 crystals, 83 quadrupole couplings of various elements lay typically 10% from the measured ones, and within 25% four times in five, though small ones can be far off."}, "notes": ["The gradients are for atoms at rest. Vzz is the tensor's principal value of largest size. A coupling is the size of eQVzz/h, for the isotope's tabulated quadrupole moment Q (Stone, IAEA, INDC(NDS)-0833, 2021).", "The remaining notes are on the crystal's structure and ground state.", "r²SCAN puts Cu's and Ag's filled d levels too high, so such a compound's gap is typically 0.6 to 1.1 eV too narrow, and can close."], "caution": "Some of these results are doubtful; see the notes after them.", "structure": {"cell": {"a": 5.437, "b": 5.476, "c": 10.821}, "sites": [["Cu", "4c", 0, 0.25, 0.11], ["Ga", "4c", 0, 0.25, 0.6216], ["Se", "4a", 0.7593, 0, 0.25], ["S", "4b", 0.25, 0.9949, 0]], "relaxed_in": "r²SCAN", "starting_structure": "a calculated one from the Materials Project"}, "values": {"sites": {"Cu": {"Vzz_1e21_V_per_m2": -1.61, "asymmetry": 0.09, "Vzz_axis": "at 32° to its shortest bond (to S)", "isotope": "63Cu", "quadrupole_coupling_size_MHz": 8.57, "highest_NQR_line_MHz": 4.29}, "Ga": {"Vzz_1e21_V_per_m2": 0.54, "asymmetry": 0.23, "isotope": "69Ga", "quadrupole_coupling_size_MHz": 2.23, "highest_NQR_line_MHz": 1.12}, "Se": {"Vzz_1e21_V_per_m2": -16.9, "asymmetry": 0.86}, "S": {"Vzz_1e21_V_per_m2": -7.77, "asymmetry": 0.71, "isotope": "33S", "quadrupole_coupling_size_MHz": 13.0, "highest_NQR_line_MHz": 7.04}}}, "ground_state": {"method": "r²SCAN", "program": "dft", "energy_above_hull_meV_per_atom": 8, "magnetic_order": "none"}, "notes_on_the_results": {"notes": ["By Löwdin's projections, Cu's d orbitals hold 9.82 electrons, and dxy + dx²−y² − (dxz + dyz)/2 − dz² is +0.02, with z along the axis of Vzz. These counts move charge from anions to cations, so they compare only between sites with like neighbours, and to about 0.03 electron. A positive imbalance makes Vzz more positive, but uneven p orbitals, which aren't counted, often outweigh it.", "Where the asymmetry is near 1, Vzz's sign and axis say little."]}, "run_times": {"this_property": ["r²SCAN single point with electric field gradients (8 atoms, 245 k-points): 16 s on 4 vCPUs (AMD EPYC).", "r²SCAN single point (8 atoms, 245 k-points): 17 s on 4 vCPUs (AMD EPYC).", "Together these used 2.2 vCPU-minutes."]}}